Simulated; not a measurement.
{"material": "In(101) on RuB₂(110) (ruthenium diboride structure)", "family": "metal films on borides", "design": {"metal": "In(101)", "substrate": "RuB2(110)"}, "interface": "In(101) on RuB₂(110) (ruthenium diboride structure)", "metal_structure": "body-centred tetragonal", "model": "A clean film on a clean face, at 0 K. It is strained to a common cell with at least six of its atoms to a layer, and never to a smaller one or a multiple of that, even where the two lattices match, so it usually meets the face at many different sites. The work of adhesion is the work to part them, or twice the metal's surface energy if that is less. The contact angle follows from it by the Young–Dupré equation.", "method": "r²SCAN+rVV10 with PAW at 450 eV, in the DFT code. The learned potential PET-MAD searched for the face's reconstruction and the film's placing, and DFT relaxed the lowest that it found, with the ceramic's lower half held and the film's outer layers rigid. There is no dipole correction. Each material's crystal and surface energy, and an insulator's band edges, were calculated once beforehand, and aren't among this design's timed runs.", "check_against_measurements": {"summary": "The work of adhesion was compared with published wetting, mostly read at second hand (Samsonov 1973, Passerone 2006 and 2007, and others). Nearly all is of liquid drops, whose works were divided by 0.78, the median ratio of the liquids' measured tensions to the calculated surface energies. On 18 pairs, changes were 1.21 J/m² off, against 1.36 for predicting none. All 18 were calculated to wet fully, though 13 were measured at over 90°, perhaps on oxidised faces. Each value is then twice the metal's surface energy, whatever the substrate. With one disputed pair, Cu on TiB₂, the method is no better than predicting no change. The height is unchecked. Those pairs are all on TiB₂, ZrB₂ and HfB₂, so the other borides are unchecked, as are films of Sb, Bi and compounds.", "properties": {"work of adhesion": {"bar": "missed, with an error in a change of 1.21 J/m² where at most 0.45 was allowed, and 55% of signs right where 80% were needed", "least_change_taken_as_resolved": "1.3 J/m²"}}}, "known_limit": "The work to part is the strained film's, while the metal's surface energy is the unstrained one. The contact angle, the cap on the work of adhesion and any interface energy therefore mix the two, and may be biased where the strain changes the film's area by over 5%, as it does in this cell. The size of that bias wasn't calculated.", "work_of_adhesion_J_per_m2": 1.03, "work_to_part_J_per_m2": 1.98, "work_to_part_before_sides_relax_J_per_m2": 2.08, "work_to_part_by_PET_MAD_J_per_m2": 1.43, "given_back_as_sides_relax_J_per_m2": {"film": 0.05, "ceramic": 0.06}, "contact_angle_degrees": 0, "metal_surface_energy_J_per_m2": 0.52, "ceramic_surface_energy_mean_of_both_faces_J_per_m2": 2.53, "first_layer_above_highest_ceramic_atom_angstrom": 2.24, "first_layer_to_nearest_ceramic_atom": {"In–B": {"least_angstrom": 2.39, "mean_angstrom": 2.56, "film_atoms": 10, "film_atoms_near_the_least": 8, "near_means_within_angstrom": 0.35}, "In–Ru": {"least_angstrom": 2.78, "mean_angstrom": 3.05, "film_atoms": 10, "film_atoms_near_the_least": 6, "near_means_within_angstrom": 0.35}}, "in_the_top_angstrom_of_a_cell_of_the_bare_face": "4 B and 2 Ru", "area_angstrom2": 87.9, "film_principal_strains": [-0.0165, -0.0591], "angle_as_laid_between_film_shortest_in_plane_bond_and_face_shortest_repeat_degrees": 59.3, "k_mesh": [5, 2, 1], "crystals": ["RuB₂ is indexed in Pmmn, with a = 2.862 Å, b = 4.634 Å, c = 4.035 Å, as DFT relaxed it. It started from the Crystallography Open Database's entry 1510818, which PET-MAD relaxed first."], "structure_relaxed_by_PET_MAD": {"cell_angstrom": [[-5.447, 0.0, 0.0], [0.0, -16.139, 0.0], [0.0, 0.0, 29.975]], "elements": ["B", "B", "B", "B", "B", "B", "B", "B", "Ru", "Ru", "Ru", "Ru", "Ru", "Ru", "Ru", "Ru", "B", "B", "B", "B", "B", "B", "B", "B", "B", "B", "B", "B", "B", "B", "B", "B", "Ru", "Ru", "Ru", "Ru", "Ru", "Ru", "Ru", "Ru", "B", "B", "B", "B", "B", "B", "B", "B", "B", "B", "B", "B", "B", "B", "B", "B", "Ru", "Ru", "Ru", "Ru", "Ru", "Ru", "Ru", "Ru", "B", "B", "B", "B", "B", "B", "B", "B", "B", "B", "B", "B", "B", "B", "B", "B", "Ru", "Ru", "Ru", "Ru", "Ru", "Ru", "Ru", "Ru", "B", "B", "B", "B", "B", "B", "B", "B", "In", "In", "In", "In", "In", "In", "In", "In", "In", "In", "In", "In", "In", "In", "In", "In", "In", "In", "In", "In", "In", "In", "In", "In", "In", "In", "In", "In", "In", "In", "In", "In", "In", "In", "In", "In", "In", "In", "In", "In"], "positions_angstrom": [[-1.672, -10.663, 5.5], [-1.672, -6.628, 5.5], [-1.672, -2.593, 5.5], [-1.672, -14.698, 5.5], [-4.396, -9.51, 5.5], [-4.396, -5.475, 5.5], [-4.396, -1.441, 5.5], [-4.396, -13.545, 5.5], [-2.494, -8.683, 5.904], [-2.494, -4.648, 5.904], [-2.494, -0.614, 5.904], [-2.494, -12.718, 5.904], [-5.218, -11.49, 5.906], [-5.218, -7.455, 5.906], [-5.218, -3.42, 5.906], [-5.218, -15.525, 5.906], [-0.543, -9.51, 6.182], [-0.543, -5.476, 6.182], [-0.543, -1.441, 6.182], [-0.543, -13.545, 6.182], [-3.267, -10.662, 6.18], [-3.267, -6.627, 6.18], [-3.267, -2.593, 6.18], [-3.267, -14.697, 6.18], [-0.165, -10.639, 7.791], [-0.165, -6.604, 7.791], [-0.165, -2.57, 7.791], [-0.165, -14.674, 7.791], [-2.888, -9.535, 7.791], [-2.888, -5.5, 7.791], [-2.888, -1.465, 7.791], [-2.888, -13.57, 7.791], [-0.932, -8.679, 8.297], [-0.932, -4.644, 8.297], [-0.932, -0.609, 8.297], [-0.932, -12.714, 8.297], [-3.655, -11.495, 8.296], [-3.655, -7.46, 8.296], [-3.655, -3.425, 8.296], [-3.655, -15.53, 8.296], [-4.43, -9.532, 8.753], [-4.43, -5.498, 8.753], [-4.43, -1.463, 8.753], [-4.43, -13.567, 8.753], [-1.707, -10.642, 8.753], [-1.707, -6.607, 8.753], [-1.707, -2.572, 8.753], [-1.707, -14.676, 8.753], [-4.096, -10.638, 10.232], [-4.103, -6.609, 10.232], [-4.095, -2.576, 10.235], [-4.094, -14.677, 10.229], [-1.371, -9.529, 10.234], [-1.377, -5.496, 10.232], [-1.37, -1.466, 10.232], [-1.369, -13.567, 10.228], [-4.862, -8.681, 10.708], [-4.877, -4.65, 10.692], [-4.868, -0.617, 10.691], [-4.866, -12.718, 10.693], [-2.147, -11.488, 10.69], [-2.157, -7.455, 10.69], [-2.14, -3.424, 10.707], [-2.144, -15.527, 10.692], [-2.919, -9.532, 11.199], [-2.93, -5.502, 11.194], [-2.915, -1.463, 11.196], [-2.916, -13.57, 11.189], [-0.193, -10.642, 11.199], [-0.206, -6.603, 11.197], [-0.195, -2.574, 11.202], [-0.194, -14.674, 11.193], [-2.584, -10.651, 12.71], [-2.607, -6.611, 12.722], [-2.569, -2.58, 12.726], [-2.574, -14.69, 12.713], [-5.29, -9.527, 12.724], [-5.323, -5.496, 12.72], [-5.307, -1.456, 12.708], [-5.297, -13.557, 12.712], [-3.333, -8.687, 13.22], [-3.391, -4.64, 13.142], [-3.371, -0.616, 13.147], [-3.34, -12.718, 13.138], [-0.652, -11.49, 13.148], [-0.676, -7.463, 13.141], [-0.617, -3.418, 13.23], [-0.622, -15.528, 13.146], [-1.421, -9.508, 13.449], [-1.455, -5.462, 13.492], [-1.437, -1.434, 13.48], [-1.427, -13.555, 13.467], [-4.161, -10.67, 13.484], [-4.181, -6.64, 13.512], [-4.146, -2.597, 13.448], [-4.151, -14.69, 13.465], [-4.885, -1.976, 15.721], [-7.547, -3.706, 15.661], [-4.773, -5.16, 15.666], [-7.497, -6.935, 15.664], [-4.822, -8.381, 15.654], [-7.614, -10.11, 15.727], [-4.842, -11.74, 15.713], [-7.629, -13.262, 15.803], [-4.908, -14.949, 15.799], [-7.563, -0.332, 15.709], [-7.594, -3.557, 18.689], [-4.863, -5.183, 18.728], [-7.598, -6.776, 18.725], [-4.898, -8.401, 18.687], [-7.651, -9.997, 18.764], [-4.964, -11.622, 18.71], [-7.7, -13.236, 18.771], [-4.968, -14.864, 18.766], [-7.666, -16.478, 18.71], [-4.899, -1.962, 18.76], [-10.378, -1.907, 21.776], [-7.655, -3.521, 21.776], [-10.378, -5.135, 21.776], [-7.655, -6.749, 21.776], [-10.378, -8.363, 21.776], [-7.655, -9.977, 21.776], [-10.378, -11.591, 21.776], [-7.655, -13.205, 21.776], [-10.378, -14.819, 21.776], [-7.655, -16.433, 21.776], [-5.751, -3.678, 24.475], [-8.474, -5.292, 24.475], [-5.751, -6.906, 24.475], [-8.474, -8.52, 24.475], [-5.751, -10.134, 24.475], [-8.474, -11.748, 24.475], [-5.751, -13.362, 24.475], [-8.474, -14.976, 24.475], [-5.751, -16.59, 24.475], [-8.474, -2.064, 24.475]]}, "structure_relaxed_by_DFT": {"cell_angstrom": [[-5.447, 0.0, 0.0], [0.0, -16.139, 0.0], [0.0, 0.0, 29.975]], "elements": ["B", "B", "B", "B", "B", "B", "B", "B", "Ru", "Ru", "Ru", "Ru", "Ru", "Ru", "Ru", "Ru", "B", "B", "B", "B", "B", "B", "B", "B", "B", "B", "B", "B", "B", "B", "B", "B", "Ru", "Ru", "Ru", "Ru", "Ru", "Ru", "Ru", "Ru", "B", "B", "B", "B", "B", "B", "B", "B", "B", "B", "B", "B", "B", "B", "B", "B", "Ru", "Ru", "Ru", "Ru", "Ru", "Ru", "Ru", "Ru", "B", "B", "B", "B", "B", "B", "B", "B", "B", "B", "B", "B", "B", "B", "B", "B", "Ru", "Ru", "Ru", "Ru", "Ru", "Ru", "Ru", "Ru", "B", "B", "B", "B", "B", "B", "B", "B", "In", "In", "In", "In", "In", "In", "In", "In", "In", "In", "In", "In", "In", "In", "In", "In", "In", "In", "In", "In", "In", "In", "In", "In", "In", "In", "In", "In", "In", "In", "In", "In", "In", "In", "In", "In", "In", "In", "In", "In"], "positions_angstrom": [[-1.672, -10.663, 5.5], [-1.672, -6.628, 5.5], [-1.672, -2.593, 5.5], [-1.672, -14.698, 5.5], [-4.396, -9.51, 5.5], [-4.396, -5.475, 5.5], [-4.396, -1.441, 5.5], [-4.396, -13.545, 5.5], [-2.494, -8.683, 5.904], [-2.494, -4.648, 5.904], [-2.494, -0.614, 5.904], [-2.494, -12.718, 5.904], [-5.218, -11.49, 5.906], [-5.218, -7.455, 5.906], [-5.218, -3.42, 5.906], [-5.218, -15.525, 5.906], [-0.543, -9.51, 6.182], [-0.543, -5.476, 6.182], [-0.543, -1.441, 6.182], [-0.543, -13.545, 6.182], [-3.267, -10.662, 6.18], [-3.267, -6.627, 6.18], [-3.267, -2.593, 6.18], [-3.267, -14.697, 6.18], [-0.165, -10.639, 7.791], [-0.165, -6.604, 7.791], [-0.165, -2.57, 7.791], [-0.165, -14.674, 7.791], [-2.888, -9.535, 7.791], [-2.888, -5.5, 7.791], [-2.888, -1.465, 7.791], [-2.888, -13.57, 7.791], [-0.932, -8.679, 8.297], [-0.932, -4.644, 8.297], [-0.932, -0.609, 8.297], [-0.932, -12.714, 8.297], [-3.655, -11.495, 8.296], [-3.655, -7.46, 8.296], [-3.655, -3.425, 8.296], [-3.655, -15.53, 8.296], [-4.43, -9.532, 8.753], [-4.43, -5.498, 8.753], [-4.43, -1.463, 8.753], [-4.43, -13.567, 8.753], [-1.707, -10.642, 8.753], [-1.707, -6.607, 8.753], [-1.707, -2.572, 8.753], [-1.707, -14.676, 8.753], [-4.097, -10.637, 10.23], [-4.095, -6.6, 10.233], [-4.09, -2.562, 10.227], [-4.092, -14.668, 10.226], [-1.367, -9.542, 10.228], [-1.372, -5.505, 10.233], [-1.374, -1.468, 10.231], [-1.369, -13.576, 10.226], [-4.876, -8.677, 10.7], [-4.87, -4.642, 10.709], [-4.868, -0.606, 10.704], [-4.872, -12.712, 10.7], [-2.146, -11.498, 10.704], [-2.148, -7.463, 10.708], [-2.153, -3.428, 10.7], [-2.149, -15.532, 10.699], [-2.916, -9.542, 11.181], [-2.918, -5.504, 11.2], [-2.915, -1.467, 11.204], [-2.913, -13.575, 11.188], [-0.191, -10.638, 11.203], [-0.194, -6.601, 11.2], [-0.193, -2.563, 11.18], [-0.19, -14.669, 11.187], [-2.543, -10.636, 12.736], [-2.552, -6.609, 12.749], [-2.55, -2.582, 12.746], [-2.542, -14.678, 12.737], [-5.272, -9.524, 12.746], [-5.272, -5.498, 12.749], [-5.267, -1.47, 12.734], [-5.265, -13.567, 12.737], [-3.313, -8.663, 13.083], [-3.322, -4.643, 13.128], [-3.318, -0.618, 13.126], [-3.307, -12.7, 13.084], [-0.592, -11.489, 13.118], [-0.601, -7.462, 13.126], [-0.591, -3.442, 13.082], [-0.583, -15.546, 13.082], [-1.396, -9.517, 13.559], [-1.396, -5.486, 13.575], [-1.389, -1.466, 13.546], [-1.387, -13.559, 13.534], [-4.111, -10.64, 13.548], [-4.12, -6.618, 13.587], [-4.122, -2.591, 13.556], [-4.11, -14.688, 13.533], [-4.167, -1.968, 15.941], [-6.931, -3.666, 15.703], [-4.147, -5.201, 15.841], [-6.874, -6.891, 15.833], [-4.208, -8.424, 15.699], [-6.89, -10.116, 15.947], [-4.267, -11.774, 15.751], [-7.009, -13.237, 15.897], [-4.287, -14.976, 15.902], [-6.991, -0.304, 15.74], [-7.349, -3.603, 18.726], [-4.596, -5.213, 18.838], [-7.32, -6.808, 18.838], [-4.632, -8.415, 18.724], [-7.41, -10.021, 18.892], [-4.737, -11.633, 18.752], [-7.491, -13.271, 18.847], [-4.763, -14.888, 18.853], [-7.454, -16.524, 18.744], [-4.68, -2.001, 18.893], [-10.498, -1.895, 21.814], [-7.775, -3.509, 21.814], [-10.498, -5.123, 21.814], [-7.775, -6.737, 21.814], [-10.498, -8.351, 21.814], [-7.775, -9.965, 21.814], [-10.498, -11.579, 21.814], [-7.775, -13.193, 21.814], [-10.498, -14.807, 21.814], [-7.775, -16.421, 21.814], [-5.871, -3.666, 24.513], [-8.594, -5.28, 24.513], [-5.871, -6.894, 24.513], [-8.594, -8.508, 24.513], [-5.871, -10.122, 24.513], [-8.594, -11.736, 24.513], [-5.871, -13.35, 24.513], [-8.594, -14.964, 24.513], [-5.871, -16.578, 24.513], [-8.594, -2.052, 24.513]]}, "work_of_adhesion_is_capped": "The calculated work to part is larger than the metal's own work of cohesion, so the work of adhesion is the latter. The work to part is the interface's, and a margin of under about 0.1 J/m² doesn't settle which would break first.", "run_times": ["search of a film's placings with PET-MAD (136 atoms): 142 s on 16 vCPUs (AMD EPYC).", "r²SCAN+rVV10 relaxation of a slab, 5 runs (40 to 136 atoms): 49 to 809 s each on 16 vCPUs (AMD EPYC, Intel Xeon)."]}